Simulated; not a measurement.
{"formula": "K2NbOF5", "space_group": "I4", "property": "relaxed structure and formation energy", "method": {"name": "r²SCAN", "program": "dft", "known_error": "On oxides and halides in our tests, it missed measured formation enthalpies by 0.07 eV per atom and volumes by 1% on average. Its competing phases and elements may have used any of our builds. Put on one zero, their energies agreed within 0.13 meV per atom in nine of ten, but about one magnetic run in fifty ended in another state."}, "notes": ["The hull is built from a list of measured and predicted phases of these elements, in the same method. Most of those were relaxed by a learned potential and then loosely by DFT, which in a few left the potential's cell as it was.", "In our tests the cohesive energies of 22 transition metals missed by 0.4 eV per atom on average, and a compound carries its elements' errors in proportion.", "A label such as F1 counts that element's sites, in the structure's order.", "The formation energy is relative to bcc K, bcc Nb, O₂ molecules and F₂ molecules.", "Our list of phases has no other structure of this formula, so none was compared.", "In a wide-gap oxide of Ti, V, Nb, Ta, Mo or W, the gap in r²SCAN is typically 0 to 15% below the measured edge of absorption, by our tests."], "structure": {"cell": {"a": 5.787, "c": 9.37}, "sites": [["K", "4b", 0, 0.5, 0], ["Nb", "2a", 0, 0, 0.2375], ["O", "2a", 0, 0, 0.0494], ["F", "2a", 0, 0, 0.4614], ["F", "8c", 0.1532, 0.7027, 0.2591]], "relaxed_in": "r²SCAN", "before_relaxation": {"source": "a calculated one from the Alexandria database", "space_group": "P1", "cell": {"a": 6.032, "b": 6.034, "c": 6.344, "alpha": 117.81, "beta": 116.65, "gamma": 91.32}, "sites": [["K", "1a", 0, 0, 0], ["K", "1a", 0.4587, 0.463, 0.939], ["Nb", "1a", 0.7157, 0.216, 0.4518], ["O", "1a", 0.5044, 0.1003, 0.0925], ["F", "1a", 0.025, 0.3906, 0.4869], ["F", "1a", 0.4542, 0.0641, 0.4942], ["F", "1a", 0.6339, 0.5521, 0.6095], ["F", "1a", 0.8399, 0.9022, 0.3898], ["F", "1a", 0.9788, 0.3631, 0.8813]]}}, "values": {"formation_energy_eV_per_atom": -3.218, "energy_above_hull_meV_per_atom": 48, "cohesive_energy_eV_per_atom": 4.93, "band_gap_eV": 5.2, "gap_is_direct": false, "least_direct_gap_eV": 5.23, "density_g_per_cm3": 2.99, "volume_Å3_per_atom": 17.43, "magnetic_order": "none", "dimensions_of_bonding": 3, "is_polar": true, "nearest_neighbours_Å": {"Nb–O": 1.76, "Nb–F": 1.95, "K–F": 2.69}, "neighbours": {"K": "6 F (2 at 2.69, 2 at 2.84 and 2 at 2.92 Å) and 2 O at 2.93 Å [2 more F at 3.48 Å]", "Nb": "1 O at 1.76 Å and 5 F (4 at 1.95 and 1 at 2.10 Å) [NbOF₅ octahedron, uneven bonds, angles 84 to 96°]", "O": "1 Nb at 1.76 Å and 4 K at 2.93 Å", "F1": "1 Nb at 2.10 Å and 4 K at 2.92 Å", "F2": "1 Nb at 1.95 Å and 2 K at 2.69 and 2.84 Å"}, "shortest_distances_of_other_pairs_Å": {"K–Nb": 3.65}, "lowest_mixture_of_other_formulas": [{"formula": "K3NbOF6", "space_group": "P2_12_12_1", "share_of_atoms": 0.489, "formation_energy_eV_per_atom": -3.228, "structure_is_by_analogy": true}, {"formula": "K2Nb2O3F6", "space_group": "Pnma", "share_of_atoms": 0.289, "formation_energy_eV_per_atom": -3.24, "structure_is_by_analogy": true}, {"formula": "K2NbF7", "space_group": "P2_1/c", "share_of_atoms": 0.222, "formation_energy_eV_per_atom": -3.384, "structure_is_from": "the Materials Project"}], "energy_above_that_mixture_meV_per_atom": 48}, "notes_on_the_results": {"notes": ["DFT reaches this structure both by itself and after a learned potential has taken the relaxation's first steps. No distortion of lower symmetry was looked for, except any that an order of spins or orbitals brings, so the crystal may be unstable against one.", "The crystal's relaxation began in space group P1 with 9 atoms in the primitive cell, and ended within 0.03 Å of the higher symmetry of space group I4.", "No moments survive from a start with parallel spins.", "The band gap is indirect, from a point near k = (0.27, 0.4, 0) to the zone-boundary point k = (0, 0, 1). The least direct gap lies at the zone-boundary point k = (0, 0, 1). Here k is in the reciprocal axes of the conventional cell."]}, "run_times": {"relaxation_and_ground_state": ["The learned potential PET-MAD, first guess at the structure, which DFT may not use (9 atoms): 17 s on 4 vCPUs (AMD EPYC).", "r²SCAN single point, 2 runs (9 atoms, 4×4×4 k-mesh, spin-polarised): 25 to 27 s each on 4 vCPUs (Intel Xeon).", "r²SCAN relaxation, 4 runs (9 atoms): from 8 s (4×4×4 k-mesh, 5 steps) to 24 s (4×4×4 k-mesh, 9 steps) on 16 vCPUs (Intel Xeon), summing to 63 s.", "r²SCAN relaxation, 2 runs (9 atoms, 36 k-points): 14 s (2 steps) and 15 s (6 steps) on 4 vCPUs (Intel Xeon).", "r²SCAN single point with band energies (9 atoms, 4×4×4 k-mesh, bands at 229 k-points): 9 s on 16 vCPUs (Intel Xeon).", "r²SCAN single point with band energies (9 atoms, 4×4×4 k-mesh, bands at 83 k-points): 34 s on 4 vCPUs (Intel Xeon).", "Together these used 28 vCPU-minutes."]}}